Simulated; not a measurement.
{"formula": "Au7Sb3", "space_group": "Immm", "property": "electric field gradients and quadrupole couplings", "method": {"name": "r²SCAN", "program": "dft", "known_error": "In our tests on 74 crystals, 83 quadrupole couplings of various elements lay typically 10% from the measured ones, and within 25% four times in five, though small ones can be far off."}, "notes": ["Spin–orbit coupling is left out, which can move the gradients at and beside Au and Sb. In our tests it moved some heavy elements' by next to nothing, and Bi's in Bi₂Se₃ by over half."], "caution": "Some of these results are doubtful; see the notes after them.", "structure": {"cell": {"a": 3.948, "b": 5.559, "c": 19.887}, "sites": [["Au", "2a", 0, 0, 0], ["Au", "4i", 0, 0, 0.4011], ["Au", "4j", 0.5, 0, 0.0988], ["Au", "4j", 0.5, 0, 0.3022], ["Sb", "2d", 0.5, 0, 0.5], ["Sb", "4i", 0, 0, 0.1961]], "relaxed_in": "r²SCAN", "starting_structure": "a calculated one from the Alexandria database"}, "values": {"sites": null}, "ground_state": {"method": "r²SCAN", "program": "dft", "energy_above_hull_meV_per_atom": 56, "magnetic_order": "none"}, "notes_on_the_results": {"notes": ["The gradients are for atoms at rest. Vzz is the tensor's principal value of largest size, in 10²¹ V/m², and η its asymmetry. C_Q is the size of eQVzz/h, for ¹⁹⁷Au, which has spin 3/2 and Q = +547 mb (Stone, IAEA, INDC(NDS)-0833, 2021). A site's number counts its element's sites in the structure's order. None is given as a value, since a gradient at Au didn't settle.", "The gradient at Au1 didn't settle, since its Vzz of about −0.38 changes by 0.93 on a coarser mesh of k-points.", "At Au2, Vzz = −2.86 along b (towards a neighbouring Au) and η = 0.24, so ¹⁹⁷Au has C_Q = 37.8 MHz and its NQR line at 19.1 MHz. A coarser mesh of k-points changes it by 9%.", "At Au3, Vzz = +2.76 along a and η = 0.19, so ¹⁹⁷Au has C_Q = 36.4 MHz and its NQR line at 18.3 MHz. A coarser mesh of k-points changes it by 9%.", "At Au4, Vzz = −5.68 along b (towards a neighbouring Sb) and η = 0.04, so ¹⁹⁷Au has C_Q = 75.1 MHz and its NQR line at 37.6 MHz.", "By Löwdin's projections, Au2's d orbitals hold 9.69 electrons, and dxy + dx²−y² − (dxz + dyz)/2 − dz² is −0.04, with z along the axis of Vzz; Au3's d orbitals hold 9.68 electrons, and dxy + dx²−y² − (dxz + dyz)/2 − dz² is +0.03, with z along the axis of Vzz; Au4's d orbitals hold 9.66 electrons, and dxy + dx²−y² − (dxz + dyz)/2 − dz² is +0.05, with z along the axis of Vzz. These counts move charge from anions to cations, so they compare only between sites with like neighbours, and to about 0.03 electron. A positive imbalance makes Vzz more positive, but uneven p orbitals, which aren't counted, often outweigh it.", "Vzz at other sites: Sb1 +6.12, Sb2 −7.59.", "At another element's site that isn't called unsure, a coarser mesh of k-points may change the gradient by up to a quarter, or by 0.04 × 10²¹ V/m² where it is small.", "The remaining notes are on the crystal's structure and ground state.", "The crystal's relaxation moved far from the starting structure.", "The crystal's relaxation began in space group C2/m with 10 atoms in the primitive cell, and ended within 0.03 Å of the higher symmetry of space group Immm."]}, "run_times": {"this_property": ["r²SCAN single point with electric field gradients, 2 runs (10 atoms, 800 eV cutoff): 40 s (960 k-points) and 90 s (1,875 k-points) on 16 vCPUs (AMD EPYC).", "r²SCAN single point (10 atoms, 405 k-points): 15 s on 16 vCPUs (AMD EPYC).", "Together these used 39 vCPU-minutes."]}}